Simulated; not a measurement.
{"formula": "K2TiF6", "space_group": "P6_3mc", "property": "piezoelectric response", "method": {"name": "r²SCAN, from the Berry phases and stresses of strained cells, the Born charges and the vibrations at Γ, at 0 K", "program": "dft", "known_error": "In our tests of r²SCAN on three crystals like wurtzite, d₃₃ was 2 to 20% from the measured one, and a soft crystal's coefficients, or those whose electrons' and atoms' parts largely cancel, can be much further off."}, "notes": ["The coefficients are the independent ones of one domain, in Voigt's notation, with x along a and y in the plane of a and b. e is for a held strain, and d for a free crystal. Both change sign in the inverted crystal.", "The remaining notes are on the crystal's structure and ground state.", "The gap of a halide in r²SCAN is typically 25 to 35% too narrow, by our tests."], "caution": "Some of these results are doubtful; see the notes after them.", "structure": {"cell": {"a": 5.784, "c": 9.248}, "sites": [["K", "2a", 0, 0, 0], ["K", "2b", "1/3", "2/3", 0.2263], ["Ti", "2b", "1/3", "2/3", 0.8389], ["F", "6c", 0.1758, 0.8242, 0.731], ["F", "6c", 0.4837, 0.5163, 0.9595]], "relaxed_in": "r²SCAN", "starting_structure": "a calculated one from the Materials Cloud three-dimensional crystals database, as copied in the data set Massive Atomic Diversity"}, "values": {"largest_longitudinal_e_C_per_m2": 0.25, "largest_longitudinal_d_pC_per_N": 5.3, "largest_shear_d_pC_per_N": 3.2, "size_of_hydrostatic_d_pC_per_N": 6.8, "largest_longitudinal_g_mV_m_per_N": 84.1, "largest_thickness_coupling_k2_percent": 2.4, "largest_shear_thickness_coupling_k2_percent": 0.2, "largest_clamped_film_e31f_C_per_m2": 0.05, "largest_harvesting_figure_GPa": 0.04, "e_C_per_m2": {"e15": 0.04, "e31": 0.15, "e33": 0.25}, "d_pC_per_N": {"d15": 2.7, "d31": 0.8, "d33": 5.3}, "elastic_constants_GPa": {"C11": 48.7, "C12": 18.3, "C13": 18.0, "C33": 42.6, "C44": 13.9}}, "ground_state": {"method": "r²SCAN", "program": "dft", "energy_above_hull_meV_per_atom": 11, "magnetic_order": "none"}, "notes_on_the_results": {"notes": ["The longitudinal e is largest in size along c, at +0.25 C/m². Of that, −0.01 comes from the electrons with the atoms held, and +0.26 from the atoms' shifts, which follow the vibration at 107 cm⁻¹ (83% K and 14% F, by kinetic energy).", "A plate's most nearly longitudinal thickness vibration has a coupling k² of up to 2.4%, with the plate's normal along c. Along it, the static permittivity with the cell held is 6.9, and the stiffness against stretching is 43 GPa. A shear thickness vibration's k² is up to 0.2%, with the normal along any direction 47° from c. Its motion is along (x, y, z) = (−0.65, 0.00, 0.76) if the normal lies between x and z, with an e of 0.05 C/m² in size and a stiffness at zero field of 13.8 GPa. The static permittivity along that normal is 7.4.", "In a film that its substrate holds in the plane, the transverse coefficient e₃₁,f, which is the charge on its faces for a stretch in the plane, is up to 0.05 C/m² in size, with the film's normal along any direction 42° from c. With that normal, e₃₁,f is +0.05 C/m² for a stretch along (x, y, z) = (0.75, 0.00, −0.67) if the normal lies between x and z, against +0.04 for one across that. Of the +0.05, +0.03 comes from the electrons with the atoms held, and +0.02 from the atoms' shifts. The harvesting figure e₃₁,f²/ε is under 0.1 GPa.", "In size, the largest longitudinal d is 5.3 pC/N, along c. The largest voltage coefficient g of a plate with electrodes on its faces, which is d over the free crystal's permittivity, both along its normal, is 84.1 mV m/N, along c. The largest shear coefficient of any cut is 3.2 pC/N in size, with the field along any direction 50° from c, and the shear in a plane that contains the field. The hydrostatic coefficient, which is the polarisation that an equal pressure on all sides gives, is 6.8 pC/N in size. For a field along the polar axis, in whichever sense gives the larger result, the least of the three principal strain coefficients is 0.8 pC/N. That is no further from zero than its error of 0.8 pC/N, so its sign isn't settled.", "The lowest vibration at Γ, at 29 cm⁻¹, is too near zero to tell whether the crystal would distort.", "The remaining notes are on the crystal's structure and ground state.", "The crystal lies 11 meV per atom above another structure of this formula, a measured one (COD 2310962) in space group P-3m1."]}, "run_times": {"this_property": ["r²SCAN DFPT Γ-point phonons, permittivity and Born charges with their ground state (18 atoms, 48 k-points, further k-points of its own for the field's response): 2.0 min on 4 vCPUs (Intel Xeon 6975P-C).", "r²SCAN single point with Berry-phase polarisation, 5 runs (18 atoms, 75 k-points): 26 to 62 s each on 4 vCPUs (Intel Xeon), summing to 3.2 min.", "Together these used 21 vCPU-minutes."]}}